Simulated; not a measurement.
{"formula": "SrPd(IO3)4", "space_group": "P1", "property": "relaxed structure and formation energy", "method": {"name": "r²SCAN", "program": "our DFT code", "known_error": "On oxides and halides in our tests, it missed measured formation enthalpies by 0.07 eV per atom and volumes by 1% on average. Its competing phases and elements may have used any of our builds. Put on one zero, their energies agreed within 0.13 meV per atom in nine of ten, but about one magnetic run in fifty ended in another state."}, "notes": ["A learned potential took the relaxation's first steps, and DFT finished it. No distortion of lower symmetry was looked for, except any that an order of spins or orbitals brings, so the crystal may be unstable against one.", "The values with spin–orbit coupling rest on a further run, with no atom moved. All the others leave it out. In our tests on six compounds, our DFT code and VASP differed by 0.01 eV per atom on average in the coupling's effect on the formation energy.", "The hull is built from a list of measured and predicted phases of these elements, in the same method. Most of those were relaxed by a learned potential and then loosely by DFT, which in a few left the potential's cell as it was.", "In our tests the cohesive energies of 22 transition metals missed by 0.4 eV per atom on average, and a compound carries its elements' errors in proportion.", "A label such as I1 counts that element's sites, in the structure's order.", "Our list of phases has no other structure of this formula, so none was compared.", "In our tests on compounds of Rh, Ir, Pd, Pt or Au with oxygen or a halogen, the gap in r²SCAN was typically 30 to 50% narrower than HSE06's, which may itself be too wide."], "values": {"formation_energy_eV_per_atom": -0.722, "energy_above_hull_meV_per_atom": 0, "cohesive_energy_eV_per_atom": 3.22, "band_gap_eV": 2.32, "gap_is_direct": false, "least_direct_gap_eV": 2.36, "density_g_per_cm3": 5.1, "volume_Å3_per_atom": 16.15, "magnetic_order": "none", "formation_energy_with_spin_orbit_eV_per_atom": -0.709, "band_gap_with_spin_orbit_eV": 2.29, "least_direct_gap_with_spin_orbit_eV": 2.31, "dimensions_of_bonding": 3, "is_polar": true, "nearest_neighbours_Å": {"I–O": 1.8, "Pd–O": 1.99, "Sr–O": 2.58}, "neighbours": {"Sr": "8 O at 2.58 to 2.81 Å", "Pd": "4 O (1 at 1.99, 1 at 2.00 and 2 at 2.01 Å) [PdO₄ square, angles 84 to 95°]", "I1, I2, I3 and I4": "3 O at 1.80 to 1.87 Å [IO₃ trigonal pyramid]", "O1, O4, O8, O9, O10 and O11": "1 I at 1.81 to 1.83 Å and 1 Sr at 2.58 to 2.66 Å", "O2 and O5": "1 I at 1.84 to 1.86 Å and 1 Pd at 1.99 to 2.01 Å (I–O–Pd 120 to 121°)", "O3 and O6": "1 I at 1.86 to 1.87 Å, 1 Pd at 2.00 to 2.01 Å (I–O–Pd 115 to 117°) and 1 Sr at 2.70 to 2.81 Å", "O7 and O12": "1 I at 1.80 to 1.81 Å"}, "shortest_distances_of_other_pairs_Å": {"Sr–Pd": 3.75}, "lowest_mixture_of_other_formulas": [{"formula": "Sr(IO3)2", "space_group": "P-1", "share_of_atoms": 0.5, "formation_energy_eV_per_atom": -1.135}, {"formula": "I2O5", "space_group": "P2_1/c", "share_of_atoms": 0.389, "formation_energy_eV_per_atom": -0.221, "structure_is_from": "the Materials Project"}, {"formula": "PdO", "space_group": "P4_2/mmc", "share_of_atoms": 0.111, "formation_energy_eV_per_atom": -0.586, "structure_is_from": "the Materials Project"}], "energy_above_that_mixture_meV_per_atom": -3}, "structure": {"cell": {"a": 5.676, "b": 7.2, "c": 8.17, "alpha": 105.43, "beta": 96.25, "gamma": 111.8}, "sites": [["Sr", "1a", -0.0041, -0.001, 0.0035], ["Pd", "1a", 0.2152, 0.0032, 0.4552], ["I", "1a", 0.3065, 0.6377, 0.1632], ["I", "1a", 0.3077, 0.7065, 0.6874], ["I", "1a", 0.611, 0.347, 0.8366], ["I", "1a", 0.6881, 0.3066, 0.3232], ["O", "1a", 0.0256, 0.3821, 0.0755], ["O", "1a", 0.084, 0.7982, 0.5843], ["O", "1a", 0.0944, 0.7789, 0.2206], ["O", "1a", 0.1745, 0.7215, 0.8805], ["O", "1a", 0.2967, 0.237, 0.6775], ["O", "1a", 0.3334, 0.2037, 0.3197], ["O", "1a", 0.4268, 0.6378, 0.3763], ["O", "1a", 0.4616, 0.2863, 0.0137], ["O", "1a", 0.5993, 0.9545, 0.7715], ["O", "1a", 0.6361, 0.6162, 0.8901], ["O", "1a", 0.703, 0.0572, 0.2176], ["O", "1a", 0.8185, 0.3479, 0.5482]], "relaxed_in": "r²SCAN", "before_relaxation": {"source": "a guess, made by putting other elements into another crystal's structure, and relaxing or resizing it with learned potentials", "space_group": "P1", "cell": {"a": 5.68, "b": 7.188, "c": 8.096, "alpha": 105.68, "beta": 95.83, "gamma": 111.66}, "sites": [["Sr", "1a", 0, 0, 0], ["Pd", "1a", 0.2118, 0.0046, 0.4571], ["I", "1a", 0.3069, 0.6367, 0.1632], ["I", "1a", 0.3122, 0.7081, 0.6873], ["I", "1a", 0.6167, 0.3507, 0.8354], ["I", "1a", 0.6867, 0.305, 0.3208], ["O", "1a", 0.0256, 0.3782, 0.0736], ["O", "1a", 0.0817, 0.803, 0.592], ["O", "1a", 0.0882, 0.7751, 0.223], ["O", "1a", 0.1805, 0.7215, 0.8863], ["O", "1a", 0.2968, 0.2424, 0.6801], ["O", "1a", 0.3294, 0.2013, 0.3169], ["O", "1a", 0.4251, 0.6377, 0.3812], ["O", "1a", 0.4678, 0.2934, 0.0188], ["O", "1a", 0.6027, 0.9603, 0.7711], ["O", "1a", 0.6404, 0.6229, 0.8869], ["O", "1a", 0.7003, 0.0519, 0.2131], ["O", "1a", 0.8156, 0.3462, 0.5502]]}}, "notes_on_the_results": {"notes": ["Through its 8 O, Sr shares an edge with 1 Pd, and corners with 8 I. Through its 4 O, Pd shares an edge with 1 Sr, and corners with 4 I. Through its 3 O, each I shares corners with 2 Sr and 1 Pd.", "The formation energy is relative to fcc Sr (ferromagnetic in r²SCAN, unlike the real metal; the moments lower that metal by about 8 meV per Sr atom), fcc Pd (ferromagnetic in r²SCAN, unlike the real metal; the moments lower that metal by about 10 meV per Pd atom), solid I₂ and O₂ molecules.", "The relaxed crystal is itself among the listed phases, one built by analogy with a form of BaPdI₄O₁₂.", "No moments survive from a start with parallel spins.", "The band gap is indirect, from a point near k = (−0.18, 0.08, 0.5) to the zone-boundary point k = (0.5, 0, −0.5). The least direct gap lies at the zone-boundary point k = (0.5, 0, −0.5). Here k is in the reciprocal axes of the conventional cell."]}, "run_times": {"relaxation_and_ground_state": ["The learned potential PET-MAD, first guess at the structure, which DFT may not use (18 atoms): 16 s on 4 vCPUs (Intel Xeon).", "Our DFT code, r²SCAN single point, 2 runs (18 atoms): 14 s (48 k-points, spin-polarised) and 31 s (140 k-points) on 16 vCPUs (Intel Xeon).", "Our DFT code, r²SCAN single point (18 atoms, 36 k-points): 23 s on 4 vCPUs (Intel Xeon).", "Our DFT code, r²SCAN relaxation (18 atoms, 48 k-points, 8 steps): 17 s on 16 vCPUs (Intel Xeon).", "Our DFT code, r²SCAN single point with band energies, 3 runs (18 atoms, 48 k-points): from 12 s (bands at 30 k-points) to 29 s (bands at 155 k-points) on 16 vCPUs (Intel Xeon), summing to 66 s.", "Our DFT code, r²SCAN+SOC single point with band energies (18 atoms, 36 k-points, bands at 15 k-points): 38 s on 16 vCPUs (Intel Xeon).", "Together these used 47 vCPU-minutes."]}}